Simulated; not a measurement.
{"formula": "CaLaPt2", "space_group": "Amm2", "property": "phonon-limited electrical resistivity", "method": {"name": "Harmonic phonons and their coupling to the electrons by linear response in PBEsol, with spin–orbit coupling, and then the Boltzmann equation, whose result our own script scales to the converged plasma energy", "program": "dft", "known_error": "In our tests on 16 heavy metals it gave 0.6 to 1.3 times the measured resistivities, and typically 0.85 times."}, "notes": ["The mesh of phonons stands for a supercell 12 Å wide. The electrons' smearing of 0.4 eV, with which the phonons were calculated, can hide a weak charge-density wave. For the sums over the Fermi surface, the phonons and their coupling were interpolated onto a much denser mesh.", "The resistivity that is given without an axis is the inverse of the conductivity's mean over directions, the mean free path is a mean too, and the plasma energy a root mean square.", "In our tests on 19 superconductors, which were without spin–orbit coupling, λ in PBEsol missed the value inferred from experiment by a factor of 1.4 on average.", "It's in PBEsol since we don't run r²SCAN's linear response with spin–orbit coupling."], "caution": "Some of these results are doubtful; see the notes after them.", "values": {"resistivity_300K_microohm_cm": 21, "resistivity_by_axis_300K_microohm_cm": {"a": 19, "b": 20, "c": 26}, "resistivity_rise_300K_percent_per_K": 0.34, "resistivity_77K_microohm_cm": 4.4, "resistivity_of_8nm_wire_along_best_of_three_axes_300K_microohm_cm": 31, "current_weighted_mean_free_path_300K_nm": 8.6, "drude_lifetime_300K_fs": 15, "electronic_thermal_conductivity_by_wiedemann_franz_300K_W_per_m_K": 35, "plasma_energy_eV": 4.0, "plasma_energy_by_axis_eV": {"a": 4.2, "b": 4.1, "c": 3.5}, "root_mean_square_fermi_speed_1e6_m_per_s": 0.52, "states_of_both_spins_at_fermi_level_per_eV_per_atom": 0.52, "electron_phonon_coupling_lambda": 0.28, "transport_electron_phonon_coupling": 0.28, "phonon_energy_below_which_half_of_the_transport_coupling_lies_meV": 9.7, "phonon_energy_below_which_half_of_the_resistivity_at_77K_lies_meV": 8.9}, "structure": {"cell": {"a": 4.428, "b": 3.989, "c": 10.883}, "sites": [["Ca", "2a", 0, 0, 0], ["La", "2b", 0.5, 0, 0.28], ["Pt", "2a", 0, 0, 0.7208], ["Pt", "2b", 0.5, 0, 0.5541]], "relaxed_in": "r²SCAN", "starting_structure": "a calculated one from the Alexandria database"}, "ground_state": {"method": "r²SCAN", "program": "dft", "energy_above_hull_meV_per_atom": 0, "magnetic_order": "none"}, "notes_on_the_results": {"notes": ["The values aren't for the structure given, but for the one to which it relaxes again in PBEsol without spin–orbit coupling, where its volume is 3.3% smaller.", "In μΩ cm, the resistivity is 1207 times the transport coupling, λ_tr, over the square of the plasma energy in eV, times 0.98 for how fully 300 K excites the phonons, and times 1.00 for the rest: the current favours the states that scatter least, and the bands change within kT of the Fermi level. The rise with temperature and the value at 77 K are by Ziman's formula, which at 77 K lay 10 to 80% above the full Boltzmann equation in our tests.", "The wire is a square one along a, the best of three directions at right angles, whose walls scatter every electron diffusely. Wires in other directions may differ: in our two tests on cubic metals, they gave up to 7% more in NiAl, and about twice as much in ReO₃.", "The mean free path isn't scaled to the converged plasma energy, and its convergence with the mesh for the Fermi surface wasn't checked. With an eighth of the points on the mesh for the Fermi surface, the resistivity comes out within 1%, and the wire's differs by under 1%. The full mesh's density of states is within 3% of the converged one. The phonons' own mesh wasn't refined. The phonons were calculated directly at none of the wavevectors that would double the primitive cell, so an instability there could be missed."]}, "run_times": {"this_property": ["PBEsol single point (4 atoms, 120 k-points): 6 s on 4 vCPUs (Intel Xeon).", "PBEsol relaxation (4 atoms, 420 k-points, 6 steps): 23 s on 4 vCPUs (Intel Xeon).", "PBEsol relaxation (4 atoms, 2,352 k-points, 5 steps): 71 s on 16 vCPUs (Intel Xeon).", "PBEsol+SOC DFPT electron–phonon coupling with its ground state, Boltzmann resistivity and Eliashberg equations (4 atoms, 9×9×9 k-mesh, 3×3×3 q-mesh, 22×22×22 fine k- and q-mesh): 46 min on 60 vCPUs (Intel Xeon).", "Together these used 46 vCPU-hours."]}}